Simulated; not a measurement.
{"formula": "Ag2GaAlO4", "space_group": "P-3m1", "property": "doping limits", "method": {"name": "r²SCAN supercells of the charged native defects, at one k-point, corrected for their size, and set against HSE06's band edges", "program": "VASP 6.6.1, with our DFT code for the band edges and the permittivity, and pydefect 0.10.1 for the correction", "known_error": "Where two crystals' limits differed by 0.75 eV or more, the one with the lower value had reached the higher measured carrier density in 26 of 26 p-type pairs, mostly against three oxides, and 36 of 47 n-type ones, and in wide gaps the limits can be too hopeful by 0.7 eV or more."}, "notes": ["The limits are from vacancies of Ag, Ga, Al and O; interstitial Ag, Ga, Al and O; the antisites O on Ag, O on Ga, O on Al, Ag on O, Ga on O, Ga on Ag, Al on O, Al on Ag, Ag on Ga, Ag on Al and Ga on Al. Net charges are in brackets, with any spin. With its electrons paired, each is taken at its usual charges, or, if it has none, at growing charges of both signs, up to one that is too great for it, and beyond 4 only as far as its ions' full charges lead. Unpaired electrons are tried where one of those states has a level for them. A listed state needn't be the defect's stable one anywhere in the gap, and at a high charge may include carriers that the host traps beside it. The supercell has 96 atoms, and its images lie 10.2 Å apart. There, at one mean-value k-point, away from Γ, VASP relaxed 138 defect structures with PBEsol, and then, with r²SCAN, each defect's best at each charge that it held. A relaxation stops, often at its first step in the second functional, once it is predicted to gain under 4 meV more in the first or 8 meV in the second, and that gain is counted. One that runs out of steps may have up to 50 meV left. The size correction (after Kumagai and Oba) uses a static permittivity of 8.2 to 11.4 by axis.", "A limit is the Fermi level at which the first of these native defects costs nothing, and says nothing of whether a dopant dissolves or is shallow.", "The remaining notes are on the crystal's structure and ground state.", "r²SCAN puts Cu's and Ag's filled d levels too high, so such a compound's gap is typically 0.8 to 1.5 eV too narrow, and can close."], "caution": "Some of these results are doubtful; see the notes after them.", "values": {"host_band_gap_eV": 2.42, "p_type_limit_above_valence_band_eV": -0.44, "n_type_limit_below_conduction_band_eV": 0.14, "growth_for_these_limits": "the one that needs the least gas"}, "structure": {"cell": {"a": 2.931, "c": 12.349}, "sites": [["Ag", "2d", "1/3", "2/3", 0.253], ["Ga", "1a", 0, 0, 0], ["Al", "1b", 0, 0, 0.5], ["O", "2d", "1/3", "2/3", 0.0827], ["O", "2d", "1/3", "2/3", 0.4238]], "relaxed_in": "r²SCAN", "starting_structure": "a calculated one from the Open Quantum Materials Database"}, "ground_state": {"method": "r²SCAN", "program": "our DFT code", "energy_above_hull_meV_per_atom": 8, "magnetic_order": "none"}, "notes_on_the_results": {"notes": ["Aligned by the mean electrostatic potential, HSE06's valence-band top lies 0.69 eV below r²SCAN's, and its conduction-band bottom 0.24 eV above r²SCAN's, whose gap is 1.49 eV with the supercell's settings. The chemical potentials are bounded by the crystal's competing phases, calculated in our DFT code with r²SCAN at 0 K, and by O₂ at 1000 K and 1 bar, with free energies from CODATA and the NIST-JANAF tables. Any lower form of its own formula is ignored. These energies put the crystal 8 meV per atom above its competing phases of other formulas, which is within the functional's error, so it is taken as level with them, which narrows the chemical potentials' range or fixes them.", "p-type limit: −0.44 eV, counted from the valence-band top into the gap, and so inside the band. Only with the Fermi level there would the O vacancy (2+) cost nothing. In a gap this wide, the error in that edge leaves it open whether p-type doping is hindered. This is with chemical potentials, counted from the elements at 0 K, of 0.00 eV for Ag, −3.86 eV for Ga, −6.89 eV for Al and −0.92 eV for O, in equilibrium with elemental Ag, solid AgAlO₂ from the Materials Project, solid AgGaO₂ from the Materials Project and solid Al₂O₃ from the Materials Project. By these energies the crystal can't form from O₂ at 1000 K and 1 bar (−1.10 eV for O), so the growth that needs the least of that gas is taken, whether or not it is the best. For p-type doping it is usually the worst.", "In that growth, with the Fermi level at the valence-band top, the formation energies, in the order in which the donors would pin it, are 0.87 eV for the O vacancy (2+), 1.51 eV for Ga on Ag (2+), 3.04 eV for Ag on O (3+), 3.44 eV for interstitial Ga (3+), 4.19 eV for interstitial Al (3+), 2.89 eV for Al on Ag (2+), 5.04 eV for Ga on O (3+), 3.46 eV for Ag on O (2+, spin 1/2), 1.90 eV for the O vacancy (+, spin 1/2), 3.93 eV for interstitial Ga (2+, spin 1/2), 6.95 eV for Al on O (3+), 2.49 eV for Ga on Ag (+, spin 1/2), 5.52 eV for interstitial Al (2+, spin 1/2), 3.00 eV for interstitial Ag (+), 6.41 eV for Ga on O (2+, spin 1/2), 4.24 eV for Ag on O (+), 8.51 eV for Al on O (2+, spin 1/2), 4.33 eV for Al on Ag (+, spin 1/2), 4.97 eV for interstitial Ga (+), 7.86 eV for O on Ga (+), 7.95 eV for O on Al (+), 8.05 eV for Ga on O (+) and 10.33 eV for Al on O (+). Around the O vacancy (2+), its 3 nearest Ga (at first 1.98 Å away) move about 0.2 Å outwards, and its nearest Ag (at first 2.10 Å away) moves about 0.05 Å inwards.", "n-type limit: 0.14 eV, counted from the conduction-band bottom into the gap. With the Fermi level there, the Ag vacancy (−) costs nothing. The mean of this limit and that from DD-RSH-CAM's edge is too near zero to tell whether n-type doping is hindered. This is in the same growth.", "In that growth, with the Fermi level at the conduction-band bottom, the formation energies, in the order in which the acceptors would pin it, are −0.14 eV for the Ag vacancy (−), 1.24 eV for the Al vacancy (3−), 1.31 eV for the Ga vacancy (3−), 1.54 eV for Ag on Al (2−), 1.93 eV for Ag on Ga (2−), 1.26 eV for Ag on Al (−, spin 1/2), 2.60 eV for interstitial O (2−), 2.76 eV for the Al vacancy (2−, spin 1/2), 2.81 eV for the Ga vacancy (2−, spin 1/2), 4.27 eV for O on Al (3−), 4.58 eV for O on Ga (3−), 1.61 eV for Ag on Ga (−, spin 1/2), 1.89 eV for O on Ag (−), 4.59 eV for O on Al (2−, spin 1/2), 4.68 eV for O on Ga (2−, spin 1/2), 2.88 eV for interstitial O (−, spin 1/2), 5.32 eV for O on Ga (−), 5.40 eV for O on Al (−), 7.18 eV for Ag on O (−), 11.30 eV for Ga on O (−) and 14.91 eV for Al on O (−). Where a defect costs more at a greater charge, by these energies it never takes that charge with the Fermi level in the gap. Around the Ag vacancy (−), its 2 nearest O (at first 2.11 Å away) move by under 0.05 Å on average.", "HSE06 often falls short in a gap this wide. DD-RSH-CAM, a hybrid whose exact exchange follows the crystal's screening in r²SCAN, puts the band edges 3.1 eV apart, by our DFT code and without spin–orbit coupling. In oxides that is often 0.5 eV or more too wide. With its edges in place of HSE06's, the same defects would give a p-type limit of 0.25 eV and an n-type limit of 0.11 eV. In our tests on four oxides and nitrides, published n-type limits lay within about 0.2 eV of DD-RSH-CAM's, and three p-type ones between the two hybrids'.", "O on Ag (+), O on Ga (3+), O on Ga (2+), O on Al (3+), O on Al (2+), Ga on O (5+), Ga on O (4+), Al on O (5+) and Al on O (4+) are left out, since each doesn't hold that charge here, and takes electrons from the valence band or from distant atoms. O on Ag (3−), O on Ag (2−), O on Ga (5−), O on Ga (4−), O on Al (5−), O on Al (4−), Ag on O (3−), Ag on O (2−), Ga on O (3−), Ga on O (2−), Ga on Al (2−), Ga on Al (−), Al on O (3−) and Al on O (2−) are left out, since each doesn't hold that charge here, and gives electrons to the conduction band or to distant atoms. Whether a defect holds a charge was tested only in PBEsol or r²SCAN, so a state that is left out might be held with the Fermi level between r²SCAN's band edge and HSE06's. Both limits lie beyond r²SCAN's own band edges, so such a state could pin the Fermi level sooner. A hole or an electron in a wide orbital that is made of a band's own states is taken to move with that band's edge from r²SCAN to HSE06. The formation energies above include that change, which is 1.39 eV for O on Ga (+), 1.39 eV for O on Al (+), 0.69 eV for the Ga vacancy (2−, spin 1/2), 0.69 eV for the Al vacancy (2−, spin 1/2), 0.48 eV for Ga on O (−) and 0.48 eV for Al on O (−)."]}, "run_times": {"this_property": ["Our DFT code, r²SCAN single point (8 atoms, 128 k-points): 5 s on 4 vCPUs (AMD EPYC).", "Our DFT code, HSE06 single point with band energies (8 atoms, 225 k-points, bands at 3 k-points): 62 s on 16 vCPUs (AMD EPYC).", "Our DFT code, r²SCAN single point with band energies (8 atoms, 225 k-points, bands at 4 k-points): 7 s on 4 vCPUs (AMD EPYC).", "Our DFT code, r²SCAN DFPT Γ-point phonons, permittivity and Born charges with their ground state (8 atoms, 225 k-points, further k-points of its own for the field's response): 18 s on 16 vCPUs (AMD EPYC).", "pydefect, finite-size charge corrections, 182 runs: 2 to 5 s each on 4 vCPUs, summing to 7.5 min.", "Our DFT code, r²SCAN DFPT permittivity and Born charges with their ground state (8 atoms, 225 k-points, further k-points of its own for the field's response): 8 s on 16 vCPUs (AMD EPYC).", "Our DFT code, RPA@r²SCAN dielectric matrix at one q-point with its ground state (8 atoms, 9 k-points, 825 empty bands, 150 eV screening cutoff): 5 s on 4 vCPUs (AMD EPYC).", "Our DFT code, DD-RSH-CAM single point (8 atoms, 225 k-points): 31 s on 16 vCPUs (AMD EPYC).", "Our DFT code, DD-RSH-CAM's screened stand-in single point with band energies (8 atoms, 225 k-points, bands at 3 k-points): 51 s on 16 vCPUs (AMD EPYC).", "Its runs, timed or not, include those on the perfect crystal, and any on an element, but not those behind its hull of competing phases."]}}